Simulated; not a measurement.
{"formula": "LaGaO3", "space_group": "Imma", "property": "infrared spectrum", "method": {"name": "r²SCAN, from the harmonic vibrations at Γ and the Born charges", "program": "dft", "known_error": "In our tests of r²SCAN on 200 measured infrared and Raman lines of 41 crystals, half of the frequencies were within 1.6% and nine in ten within 7%, soft ones worst, but no intensity was compared with a measurement."}, "notes": ["By symmetry, the optical modes are 3Ag + 2B1g + 3B2g + 4B3g, seen in Raman spectra alone; 5B1u + 4B2u + 4B3u, seen in infrared spectra alone; and 2Au, seen in neither.", "Only a few kinds of bond are examined in naming a mode's motion, so it may also stretch others.", "The lines are at their harmonic, transverse frequencies. Stability away from Γ wasn't calculated. Intensities are areas, averaged over directions and for a mole of the formula as it's written. A relative one has the largest as 100, and is null where symmetry forbids the line. Brackets give the direction of the field that is absorbed. Only the main shares of the kinetic energy are given.", "The remaining notes are on the crystal's structure and ground state.", "A measured crystal that otherwise matches it is reported with a distortion to a lower symmetry, which the calculated one lacks.", "The gap in r²SCAN is typically 20 to 30% too narrow, by our tests."], "caution": "Some of these results are doubtful; see the notes after them.", "structure": {"cell": {"a": 5.487, "b": 7.759, "c": 5.539}, "sites": [["La", "4e", 0, 0.25, 0.4943], ["Ga", "4a", 0, 0, 0], ["O", "4e", 0, 0.25, 0.9273], ["O", "8g", 0.25, 0.0394, 0.25]], "relaxed_in": "r²SCAN", "starting_structure": "a calculated one from the Materials Project"}, "values": {"infrared_active_lines": 13, "strongest_line_cm-1": 299, "its_intensity_km_per_mol": 852, "total_intensity_km_per_mol": 4433, "highest_polar_longitudinal_frequency_cm-1": 669, "lines": [{"frequency_cm-1": 60, "symmetry": "B1g", "relative_intensity": null, "raman_active": true, "kinetic_energy": "O 100%"}, {"frequency_cm-1": 92, "symmetry": "B2g", "relative_intensity": null, "raman_active": true, "kinetic_energy": "O 73%, La 27%"}, {"frequency_cm-1": 135, "symmetry": "B3u (∥ a)", "relative_intensity": 50, "raman_active": false, "kinetic_energy": "La 42%, O 38%, Ga 20%"}, {"frequency_cm-1": 138, "symmetry": "B3g", "relative_intensity": null, "raman_active": true, "kinetic_energy": "La 100%"}, {"frequency_cm-1": 145, "symmetry": "B2g", "relative_intensity": null, "raman_active": true, "kinetic_energy": "La 72%, O 28%"}, {"frequency_cm-1": 154, "symmetry": "Ag", "relative_intensity": null, "raman_active": true, "kinetic_energy": "La 97%"}, {"frequency_cm-1": 159, "symmetry": "B2u (∥ b)", "relative_intensity": 31, "raman_active": false, "kinetic_energy": "La 45%, Ga 32%, O 23%"}, {"frequency_cm-1": 174, "symmetry": "B1u (∥ c)", "relative_intensity": 28, "raman_active": false, "kinetic_energy": "La 45%, Ga 37%, O 18%"}, {"frequency_cm-1": 236, "symmetry": "B3u (∥ a)", "relative_intensity": 4, "raman_active": false, "kinetic_energy": "O 82%"}, {"frequency_cm-1": 270, "symmetry": "B2u (∥ b)", "relative_intensity": 87, "raman_active": false, "kinetic_energy": "Ga 53%, O 47%"}, {"frequency_cm-1": 273, "symmetry": "Ag", "relative_intensity": null, "raman_active": true, "kinetic_energy": "O 97%"}, {"frequency_cm-1": 274, "symmetry": "B3u (∥ a)", "relative_intensity": 92, "raman_active": false, "kinetic_energy": "O 65%, Ga 35%"}, {"frequency_cm-1": 279, "symmetry": "B1u (∥ c)", "relative_intensity": 36, "raman_active": false, "kinetic_energy": "Ga 80%, O 20%"}, {"frequency_cm-1": 286, "symmetry": "Au", "relative_intensity": null, "raman_active": false, "kinetic_energy": "O 50%, Ga 50%"}, {"frequency_cm-1": 299, "symmetry": "Au", "relative_intensity": null, "raman_active": false, "kinetic_energy": "Ga 50%, O 50%"}, {"frequency_cm-1": 299, "symmetry": "B1u (∥ c)", "relative_intensity": 100, "raman_active": false, "kinetic_energy": "Ga 52%, O 48%"}, {"frequency_cm-1": 301, "symmetry": "B2u (∥ b)", "relative_intensity": 30, "raman_active": false, "kinetic_energy": "Ga 85%"}, {"frequency_cm-1": 385, "symmetry": "B1u (∥ c)", "relative_intensity": 14, "raman_active": false, "kinetic_energy": "O 99%"}, {"frequency_cm-1": 400, "symmetry": "B2g", "relative_intensity": null, "raman_active": true, "kinetic_energy": "O 99%"}, {"frequency_cm-1": 404, "symmetry": "B3g", "relative_intensity": null, "raman_active": true, "kinetic_energy": "O 100%", "motion": "stretches Ga–O"}, {"frequency_cm-1": 409, "symmetry": "B1g", "relative_intensity": null, "raman_active": true, "kinetic_energy": "O 100%", "motion": "stretches Ga–O"}, {"frequency_cm-1": 422, "symmetry": "B3g", "relative_intensity": null, "raman_active": true, "kinetic_energy": "O 100%"}, {"frequency_cm-1": 448, "symmetry": "Ag", "relative_intensity": null, "raman_active": true, "kinetic_energy": "O 100%"}, {"frequency_cm-1": 571, "symmetry": "B3u (∥ a)", "relative_intensity": 21, "raman_active": false, "kinetic_energy": "O 96%", "motion": "stretches Ga–O"}, {"frequency_cm-1": 577, "symmetry": "B2u (∥ b)", "relative_intensity": 15, "raman_active": false, "kinetic_energy": "O 97%", "motion": "stretches Ga–O"}, {"frequency_cm-1": 613, "symmetry": "B1u (∥ c)", "relative_intensity": 12, "raman_active": false, "kinetic_energy": "O 97%", "motion": "stretches Ga–O"}, {"frequency_cm-1": 718, "symmetry": "B3g", "relative_intensity": null, "raman_active": true, "kinetic_energy": "O 100%", "motion": "stretches Ga–O"}]}, "ground_state": {"method": "r²SCAN", "program": "dft", "energy_above_hull_meV_per_atom": 0, "magnetic_order": "none"}, "notes_on_the_results": {"notes": ["The second strongest line, at 274 cm⁻¹, is 92% as strong as the strongest, so a small error could make them change places.", "The Born charges, as means over directions and each element's atoms, are 4.30 for La, 3.33 for Ga and −2.55 for O."]}, "run_times": {"this_property": ["r²SCAN DFPT Γ-point phonons, permittivity and Born charges with their ground state (10 atoms, 72 k-points, further k-points of its own for the field's response): 16 s on 16 vCPUs (AMD EPYC)."]}}